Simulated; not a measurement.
{"formula": "Pd2Al", "space_group": "Pnma", "property": "a structure, formation energy and energy above competing phases from up to four learned potentials", "method": {"name": "a look by learned potentials, starting from the crystal as relaxed in r²SCAN", "program": "UPET 0.3.1; MACE 0.3.16; ASE 3.30", "run_in": "the learned potential PET-MAD", "as_run": ["Learned potentials relaxed the crystal again, with its symmetry kept, so the structure and all values here come from their relaxations and not from DFT's. They give no moments and no gap. This is PET-MAD's structure."], "in_general": "Up to four learned potentials, and not DFT, relax the crystal, its elements and its likeliest competing phases: PET-MAD 1.6 and PET-OMATPES, which learned r²SCAN, and PET-OMat and MACE-MPA-0, which learned PBE. The first that suits it gives the values. None has dispersion or tells magnetic orders apart. For nine in ten dense, nonmagnetic crystals, volume was within 1% of r²SCAN's, and energy above competing phases within 25 meV per atom. ASE relaxes each structure, and our own scripts compare their energies. A gas is taken as a solid, with a fixed correction to r²SCAN's gas in the potentials that learned that functional."}, "notes": ["potential | learned from | space group | volume (Å³ per atom) | formation energy (eV per atom) | height above the lowest mixture (meV per atom) | height above the formula's lowest other listed structure (meV per atom)", "Fixed settings of the potentials' relaxations of a crystal and its competing phases, unless a run says otherwise: BFGS moves the atoms and the cell together, in steps of up to 0.15 Å, until the forces are under 0.003 eV/Å or ten energies in a row lie within 0.04 meV per atom. It stops after 300 steps, or fewer in a cell of over 20 atoms, and has then settled only if its energy moved by under 2 meV per atom in the last fifth of those steps."], "structure": {"cell": {"a": 5.422, "b": 4.068, "c": 7.8}, "sites": [["Pd", "4c", 0.0425, 0.25, 0.2114], ["Pd", "4c", 0.1647, 0.25, 0.5667], ["Al", "4c", 0.1949, 0.25, 0.8951]], "relaxed_in": "r²SCAN", "starting_structure": "a calculated one from the Materials Project"}, "values": {"volume_in_a_learned_potential_at_its_own_relaxed_structure_in_Å³_per_atom": 14.35, "formation_energy_in_a_learned_potential_at_its_own_relaxed_structures_in_eV_per_atom": -0.84, "energy_above_competing_phases_in_a_learned_potential_at_its_own_relaxed_structures_in_meV_per_atom": -32}, "notes_on_the_results": {"notes": ["Learned potentials relaxed the crystal again, with its symmetry kept, so the structure and all values here come from their relaxations and not from DFT's. They give no moments and no gap. This is PET-MAD's structure.", "Relaxed Pd₂Al: space group Pnma, 12 atoms in the primitive cell, 14.35 Å³ per atom, 9.25 g/cm³", "{\"group\": \"Pnma\", \"cell\": {\"a\": 5.416, \"b\": 4.073, \"c\": 7.807}, \"sites\": [[\"Pd\", \"4c\", 0.0438, 0.25, 0.2145], [\"Pd\", \"4c\", 0.1668, 0.25, 0.5678], [\"Al\", \"4c\", 0.192, 0.25, 0.8969]]}", "Neighbours: Pd1 has 5 Al (2 at 2.56, 1 at 2.61 and 2 at 2.87 Å) and 8 Pd at 2.76 to 3.00 Å. Pd2 has 5 Al at 2.55 to 2.86 Å and 8 Pd at 2.81 to 3.00 Å. Al has 10 Pd at 2.55 to 2.87 Å. The shortest Al–Al distance is 3.33 Å.", "PET-MAD | r²SCAN | Pnma | 14.35 | −0.840 | −32 | −52", "PET-OMATPES | r²SCAN | Pnma | 14.37 | −0.841 | −33 | −52", "PET-OMat | PBE | Pnma | 14.71 | −0.832 | −31 | −45", "MACE-MPA-0 | PBE | Pnma | 14.76 | −0.833 | −32 | −57", "Each potential's energies are on its own scale. It relaxed the elements too, and the listed phases that were likeliest to compete: 6 compounds of other formulas and one other structure of this formula. In PET-MAD the energy above these competing phases is −32 meV per atom, which is the height above the mixture.", "In each potential, the lowest mixture is 56% Pd₇Al₃ (structure by analogy, space group C2/m) and 44% Pd₅Al₃ (from the Materials Project, space group Pbam), by atoms. In each potential, the formula's lowest other listed structure is Pd₂Al (structure by analogy, space group Pmma).", "Relaxing the crystal took 12 steps in PET-MAD, 12 steps in PET-OMATPES (from PET-MAD's result), 13 steps in PET-OMat and 14 steps in MACE-MPA-0."]}, "run_times": {"this_calculation": ["The learned potentials MACE-MPA-0, PET-MAD, PET-OMat and PET-OMATPES, relaxation in each, 12 runs: from 16 s (1 atom) to 41 s (5 atoms) on 4 vCPUs, summing to 6.4 min."]}}